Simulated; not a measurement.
{"series": "Reduction of M(IV) with 1 × fluoride, at a net charge of −2, to M(II), with a proton for each electron", "what_changes": "the element M", "about": "These values are gathered from the members' own records, and the series may have further members that aren't given here. A pair of members is compared in the methods that have both. The methods disagree on it if two put it in opposite orders, each by more than any stated margin, and it's otherwise too close to tell if one is within that margin. Signs are counted likewise. A percentage is null where the mean size is within the margin. Agreement between methods doesn't show that they're right.", "quantities": [{"quantity": "standard potential against the hydrogen electrode, in V, with no outer waters", "methods_and_checks": ["Single points in def2-TZVPD and SMD water, with any CCSD(T) in a local approximation (DLPNO) and near its basis limit, on B3LYP-D4's structures and vibrations of the lowest forms that a learned potential proposed, at 25 °C. Each species' form was chosen by ωB97M-V, allowing for outer waters, and so needn't be its lowest without them, or in another method. Against 76 potentials that were measured, or follow from measured constants, ωB97M-V's values with no outer waters were 0.47 V off on average (83% of their mean size), with a mean error of +0.43. The other methods' average misses were: PBE0-D3(BJ) 0.36, r²SCAN-D4 0.27, LC-ωPBE-D3(BJ) 0.44, CCSD(T) 0.29 (on 12). Between like-charged cases that differ only in the ion or the ligand, the 104 changes were off by 29% of their measured mean size, and 99% of the 83 of 0.2 V or more had the right sign. Within one oxidation state, the 46 changes were off by 18% of their measured mean size, and 100% of the 35 of 0.2 V or more had the right sign. The check of ωB97M-V, whose marks were 0.3 V, 50% and 85%, was missed."], "members": [{"member": "Ge", "note": "[GeF(OH)₅]²⁻ + 2 H⁺ + 2 e⁻ ⇌ [GeOF(OH)]²⁻ + 3 H₂O.", "ωB97M-V": -0.42, "PBE0-D3(BJ)": -0.36, "r²SCAN-D4": -0.53, "LC-ωPBE-D3(BJ)": -0.46, "CCSD(T)": -0.23}, {"member": "Sn", "note": "[SnF(OH)₅]²⁻ + 2 H⁺ + 2 e⁻ ⇌ [SnF(OH)₃]²⁻ + 2 H₂O.", "ωB97M-V": -0.13, "PBE0-D3(BJ)": -0.06, "r²SCAN-D4": -0.21, "LC-ωPBE-D3(BJ)": -0.21, "CCSD(T)": -0.19}], "agreement": {"margin": 0.05, "all methods": {"on_each_member's_sign": {"agree": 2, "disagree": 0}, "on_each_pair's_order": {"agree": 0, "disagree": 0, "too_close_to_tell": 1}}, "PBE0-D3(BJ) against ωB97M-V": {"on_each_member's_sign": {"agree": 2, "disagree": 0}, "on_each_pair's_order": {"agree": 1, "disagree": 0}, "mean_difference": 0.065, "mean_absolute_difference_as_percent_of_the_mean_size": 23.6, "mean_absolute_difference_in_changes_between_members_as_percent_of_their_mean_size": 3.4}, "r²SCAN-D4 against ωB97M-V": {"on_each_member's_sign": {"agree": 2, "disagree": 0}, "on_each_pair's_order": {"agree": 1, "disagree": 0}, "mean_difference": -0.095, "mean_absolute_difference_as_percent_of_the_mean_size": 34.5, "mean_absolute_difference_in_changes_between_members_as_percent_of_their_mean_size": 10.3}, "LC-ωPBE-D3(BJ) against ωB97M-V": {"on_each_member's_sign": {"agree": 2, "disagree": 0}, "on_each_pair's_order": {"agree": 1, "disagree": 0}, "mean_difference": -0.06, "mean_absolute_difference_as_percent_of_the_mean_size": 21.8, "mean_absolute_difference_in_changes_between_members_as_percent_of_their_mean_size": 13.8}, "CCSD(T) against ωB97M-V": {"on_each_member's_sign": {"agree": 2, "disagree": 0}, "on_each_pair's_order": {"agree": 0, "disagree": 0, "too_close_to_tell": 1}, "mean_difference": 0.065, "mean_absolute_difference_as_percent_of_the_mean_size": 45.5, "mean_absolute_difference_in_changes_between_members_as_percent_of_their_mean_size": 86.2}}}]}